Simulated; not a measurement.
{"formula": "IrSn3S", "space_group": "C2/c", "property": "relaxed structure and formation energy", "method": {"name": "r²SCAN", "program": "dft", "known_error": "On compounds other than oxides and halides in our tests, it missed measured formation enthalpies by 0.06 eV per atom and volumes by 1.6% on average. Its competing phases and elements may have used any of our builds. Put on one zero, their energies agreed within 0.13 meV per atom in nine of ten, but about one magnetic run in fifty ended in another state."}, "notes": ["A learned potential took the relaxation's first steps, and DFT finished it. No distortion of lower symmetry was looked for, except any that an order of spins or orbitals brings, so the crystal may be unstable against one.", "The values with spin–orbit coupling rest on a further run, with no atom moved. All the others leave it out.", "The hull is built from a list of measured and predicted phases of these elements, in the same method. Most of those were relaxed by a learned potential and then loosely by DFT, which in a few left the potential's cell as it was.", "In our tests the cohesive energies of 22 transition metals missed by 0.4 eV per atom on average, and a compound carries its elements' errors in proportion.", "A label such as Ir1 counts that element's sites, in the structure's order.", "The formation energy is relative to fcc Ir, grey Sn and orthorhombic S₈.", "Our list of phases has no other structure of this formula, so none was compared.", "Its two gaps alone don't show whether spin–orbit coupling has inverted the bands."], "caution": "Some of these results are doubtful; see the notes after them.", "values": {"formation_energy_eV_per_atom": -0.359, "energy_above_hull_meV_per_atom": 15, "cohesive_energy_eV_per_atom": 4.33, "band_gap_eV": 0.21, "gap_is_direct": true, "least_direct_gap_eV": 0.21, "density_g_per_cm3": 8.09, "volume_Å3_per_atom": 23.84, "magnetic_order": "none", "formation_energy_with_spin_orbit_eV_per_atom": -0.351, "band_gap_with_spin_orbit_eV": 0.29, "least_direct_gap_with_spin_orbit_eV": 0.29, "dimensions_of_bonding": 3, "is_polar": false, "nearest_neighbours_Å": {"Ir–Sn": 2.54, "Sn–S": 2.73}, "neighbours": {"Ir1": "6 Sn (2 at 2.55, 2 at 2.57 and 2 at 2.70 Å) [octahedron, angles 85 to 95°]", "Ir2": "6 Sn (2 at 2.54, 2 at 2.59 and 2 at 2.69 Å) [octahedron, angles 84 to 101°]", "Sn1": "2 Ir at 2.69 and 2.70 Å, 1 S at 2.73 Å and 1 Sn at 2.96 Å [1 more S at 3.51 Å]", "Sn2": "2 Ir at 2.54 and 2.55 Å (157° apart) and 2 S at 2.85 and 3.10 Å [1 more S at 3.88 Å]", "Sn3": "2 Ir at 2.57 and 2.59 Å and 2 S at 2.75 and 2.85 Å [2 more S at 4.23 to 4.30 Å]", "S": "5 Sn at 2.73 to 3.10 Å [distorted SSn₅ square pyramid]"}, "lowest_mixture_of_other_formulas": [{"formula": "IrSn2", "space_group": "Fm-3m", "share_of_atoms": 0.6, "formation_energy_eV_per_atom": -0.298, "structure_is_from": "the Materials Project"}, {"formula": "SnS", "space_group": "Pnma", "share_of_atoms": 0.4, "formation_energy_eV_per_atom": -0.488, "structure_is_from": "the Materials Project"}], "energy_above_that_mixture_meV_per_atom": 15}, "structure": {"cell": {"a": 11.92, "b": 7.1, "c": 11.949, "beta": 109.49}, "sites": [["Ir", "4c", 0.25, 0.25, 0], ["Ir", "4e", 0, 0.241, 0.25], ["Sn", "8f", 0.0466, 0.1878, 0.0465], ["Sn", "8f", 0.1479, 0.4992, 0.8456], ["Sn", "8f", 0.1688, 0.0014, 0.8366], ["S", "8f", 0.1447, 0.2657, 0.6503]], "relaxed_in": "r²SCAN", "before_relaxation": {"source": "a calculated one from the Alexandria database", "space_group": "C2/c", "cell": {"a": 11.998, "b": 7.162, "c": 12.032, "beta": 109.32}, "sites": [["Ir", "4c", 0.25, 0.25, 0], ["Ir", "4e", 0, 0.2417, 0.25], ["Sn", "8f", 0.0467, 0.1885, 0.0467], ["Sn", "8f", 0.1492, 0.4993, 0.8448], ["Sn", "8f", 0.169, 0.0008, 0.8367], ["S", "8f", 0.1447, 0.2628, 0.6494]]}}, "notes_on_the_results": {"notes": ["With a gap as narrow as this crystal's, r²SCAN can put the wrong valley lowest, as it does in Ge.", "No moments survive from a start with parallel spins.", "The band gap is direct, at the zone-boundary point k = (1, 0, 0). Here k is in the reciprocal axes of the conventional cell.", "In r²SCAN, a gap as narrow as this crystal's is often half the real one, or less."]}, "run_times": {"relaxation_and_ground_state": ["The learned potential PET-MAD, first guess at the structure, which DFT may not use (20 atoms): 15 s on 4 vCPUs (AMD EPYC).", "r²SCAN single point, 3 runs (20 atoms): from 18 s (30 k-points, light settings) to 42 s (24 k-points, spin-polarised) on 4 vCPUs (Intel Xeon), summing to 83 s.", "r²SCAN single point, 3 runs (20 atoms): from 18 s (96 k-points) to 21 s (120 k-points) on 16 vCPUs (Intel Xeon), summing to 57 s.", "r²SCAN relaxation (20 atoms, 48 k-points, 8 steps): 34 s on 16 vCPUs (Intel Xeon).", "r²SCAN single point with band energies, 3 runs (20 atoms, 63 k-points): from 14 s (bands at 15 k-points) to 39 s (bands at 78 k-points) on 16 vCPUs (Intel Xeon), summing to 77 s.", "r²SCAN+SOC single point with band energies, 2 runs (20 atoms, 30 k-points): 35 s (bands at 11 k-points) and 52 s (with a search for the band edges over many further k-points) on 16 vCPUs (Intel Xeon).", "Together these used 75 vCPU-minutes."]}}